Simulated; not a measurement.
{"film": "amorphous In–Ga oxide (In:Ga = 1:5)", "defect": "an added O₂ molecule", "series": "O₂ molecules in amorphous In–Ga oxide (In:Ga = 1:5), from site to site", "method": "Plane-wave PAW DFT in our DFT code, at the one k-point (¼, ¼, ¼) and at the film's own fixed lattice. r²SCAN found the structures, with the middle of a smooth cutoff at 330 eV in the searches and then at 540 eV. HSE06, DD-PBE0 and HISS are single points at those structures, at 510 eV. DD-PBE0 has 1/ε∞ = 0.298 of exact exchange, by the film's calculated ε∞, and HISS is a double range-separated hybrid. An even number of electrons was relaxed without spin, and then tested for a lower magnetic state in r²SCAN, but not in the hybrids. \"HSE06, relaxed\" is no single point, but has each structure converged again in HSE06. At each charge DFT relaxed starting structures about the site. Where a first round of those gave a form of the wanted sort, with an even number of electrons, a learned potential proposed more. The lowest form of that sort was taken, which needn't be the lowest in the cell. Where hops were searched, it then settled, step by step, into any lower minimum that it reaches with its charge kept, either over less than 0.2 eV or, if that minimum is no hop away, by a way no higher than its lowest hop. The film wasn't annealed about it. The two added O stay bonded: as a molecule at 0, a superoxide at −1 and a peroxide at −2. Unlike other even forms, the molecule was relaxed with spin, as a triplet, and has to keep at least 1.4 of its spin of 2 on its own atoms. Two separate added O may lie lower, and so may the charge −4, as two oxide ions. The first starts lay within about 3.5 Å of the chosen O, and were followed wherever they relaxed to. No dispersion correction was added, which would lower a molecule's energy in the film. Its turning and rattling are treated as harmonic vibrations, which is crude in a wide void. A formation energy has the Fermi level at the same method's conduction edge, counts O from ½O₂ at rest, and has Kumagai and Oba's correction for a charge's images. A level (q/q′) is the Fermi level at which those charges' lowest forms tie. Unless they say otherwise, levels are counted from the same method's conduction edge in the perfect cell, with its atoms at rest, so a positive one is in the band. The valence edge is that cell's highest filled level, and a level under it means that the holes would rather be in the band. Two charges' forms may lie at different places, and what is calculated from both then includes the energy of that move. The edges are from a 2×2×2 mesh through Γ. Electrons that spread over more than a quarter of the atoms are the band's, and give no value. Atoms' charges and spins, lengths and harmonic wavenumbers are r²SCAN's, the last with all but the defect's own atoms held. A free energy adds the ideal gases, those atoms' modes and an O₂'s spin states, less the chosen O's three modes for each O of the film that those atoms include or replace, and no other change in the film's vibrations or edges. To see whether the glass itself had relaxed, each of r²SCAN's forms was undone and relaxed, which can miss a gain. A form one hop away wasn't, and may include one. It's the end of a hop that was recorded, and others may end lower. In, Ga and Zn count as bonded to O, F or N within 2.65, 2.35 and 2.5 Å, and to Cl within 0.35 more. Two anions are bonded within 2.1 Å, or 2.3 with Cl. A metal's count of O leaves out an added O₂. Its bond to O is broken or made if it passes that length by 0.15 Å on both sides. Coordinates are in Å from the middle of the defect's anions, or from the O that has most of a lone hole, as are a form's distances to the chosen site and to other forms. The film's change leaves out any atom that is added or taken out, with its bonds.", "film's_making": "The film is modelled by 8 cubic, periodic and stoichiometric cells of 180 atoms, with no surface and no hydrogen of their own. A learned potential cooled each from a melt, at 10 K/ps from 1,900 to 700 K, at no pressure. r²SCAN relaxed the cells to zero pressure, though a cube keeps a shear stress of about 1 GPa, and aged them: it put a vacancy (neutral, and +2) or a proton at each O, or a hydride beside each metal atom, relaxed, undid that and relaxed again, and kept any form that was over 0.04 eV lower with no O–O or metal–metal bond. A wider search can still find lower ones. A sputtered or ALD film isn't made so, and its structure may differ.", "known_errors": "At 30 sites of ten such defects in three compositions, r²SCAN's search was repeated with up to twice the starts and other random shakes. Of their 55 forms, 51 kept their energy within 0.05 eV. The other four differed by 0.3 to 0.5 eV (20 to 35% of r²SCAN's mean gap), two each way, so a search can miss a lower form. In cells four times as large, relaxed again in r²SCAN at the lower cutoff and with no new search, 55 formation energies moved by 0.13 eV, and 39 levels by 0.12 (root mean squares; both about 9% of that gap). Those of charged added O, of two holes and of two trapped electrons moved by up to 0.5. At the same structures, 16 r²SCAN levels differed in VASP by 0.04 eV, and 47 formation energies by 0.08 (root mean squares; 3 and 6% of that gap). From each method's conduction edge, 27 two-electron levels of added O, and of N, F or Cl in an O's place, lay on average 0.60 eV higher in r²SCAN than in the RPA with G₀W₀'s edge, and 0.42 higher in HSE06 (20 and 14% of G₀W₀'s gap). DD-PBE0's and HISS's differed from the RPA's by 2 and 4% of it (root mean squares).", "lab_check": "No energy or level of this defect in an amorphous film was compared with a measurement, so those and their trends with composition are unchecked. We found no sound measured energy of a peroxide of In, Ga or Zn. In crystals, the enthalpies of making Li₂O₂, SrO₂ and BaO₂ from their metals' oxides and O₂ were compared with measured ones, at 298 K and with r²SCAN's harmonic modes. HSE06's were too high by 0.29 eV for each added O (a root mean square; 49% of their size), which misses our bar of 0.2 eV, DD-PBE0's by 49%, HISS's by 41% and r²SCAN's by 27%. HSE06's changes between metals were off by 17% of the measured changes, within our bar of 50%. HSE06's gap of amorphous InGaZnO₄ is 21% under measured ones, and DD-PBE0's and HISS's are 8 to 9% over.", "cell": {"atoms": "In12 Ga60 O108", "side_Å": 12.97, "film's_density_g/cm³": 5.5}, "site": "cell 1, site 157, an O that was chosen beside its cell's widest void", "cell's_gap_eV": {"r²SCAN": 2.09, "HSE06": 3.2, "DD-PBE0": 4.38, "HISS": 4.18, "HSE06, relaxed": 3.23}, "calculated_static_permittivity_in_the_correction": 11.8, "charges": [{"charge": "0", "starting_structures": "37, of which 1 shared their charge with a band, or had another spin on the molecule", "it_is": "a triplet O₂ molecule", "bonds": ["O–O at 1.216 Å"], "its_anions": [{"atom": "O", "its_metals_(and_how_many_O_each_has)": "none", "Bader_charge_e": -0.07, "spin": 0.89}, {"atom": "O", "its_metals_(and_how_many_O_each_has)": "Ga at 2.34 Å (5 O)", "Bader_charge_e": -0.12, "spin": 0.83}], "from_the_chosen_site_Å": 2.27, "film's_change": {"furthest_move": "O by 0.63 Å", "move_over_0.5_Å": "1 O", "bonds_broken": "1 In–O and 1 Ga–O", "bonds_made": "1 Ga–O"}, "atoms_within_3.5_Å_xyz": "O 0.33 0.49 -0.14; O -0.33 -0.49 0.14; O 2.13 -1.51 0.01; Ga -1.77 -1.09 -1.61; O -1.39 1.68 1.72; Ga -2.22 1.78 0.04; Ga 0.49 1.86 2.12; O 2.13 0.96 1.73; O -2.89 0.10 -0.48; O -1.06 2.47 -1.25; O -0.20 -2.17 -2.02; O -0.98 0.24 -2.84; Ga 3.00 0.07 0.38; O 0.10 0.19 3.06; O 2.65 1.43 -0.92; O -2.07 -2.51 -0.26; Ga 1.53 -2.52 -1.40; Ga 0.00 1.85 -2.71; O 0.10 -2.51 2.14; Ga -1.64 -2.46 1.54", "its_own_atoms'_wavenumbers_cm⁻¹": [1479, 242, 211, 195, 147, 130], "formation_energy_eV": {"r²SCAN": 0.71, "HSE06": 1.22, "DD-PBE0": 1.2, "HISS": 1.15, "HSE06, relaxed": 1.19}, "to_add_for_a_free_energy_eV": {"against": "0.2 bar of O₂", "100 °C": 0.66, "250 °C": 0.9}}, {"charge": "−1", "starting_structures": "14, of which 1 shared their charge with a band, or had another spin on the molecule", "it_is": "a superoxide ion", "bonds": ["O–O at 1.320 Å"], "its_anions": [{"atom": "O", "its_metals_(and_how_many_O_each_has)": "Ga at 2.02 Å (5 O)", "Bader_charge_e": -0.44, "spin": 0.42}, {"atom": "O", "its_metals_(and_how_many_O_each_has)": "Ga at 2.26 Å (5 O)", "Bader_charge_e": -0.38, "spin": 0.49}], "from_the_chosen_site_Å": 2.42, "film's_change": {"furthest_move": "O by 0.64 Å", "move_over_0.5_Å": "1 O", "bonds_broken": "1 In–O and 1 Ga–O", "bonds_made": "1 Ga–O"}, "atoms_within_3.5_Å_xyz": "O -0.45 -0.42 0.23; O 0.45 0.42 -0.23; Ga -1.71 -1.24 -1.12; Ga -0.01 1.52 -2.15; O -1.02 -0.02 -2.50; O -1.23 2.27 -0.86; O 2.07 -1.75 0.44; Ga -2.27 1.52 0.50; O -0.27 -2.48 -1.62; O -1.43 1.46 2.17; Ga 0.45 1.58 2.51; O -3.01 -0.12 -0.04; Ga 2.90 -0.16 0.80; O 2.79 1.28 -0.45; O 2.10 0.72 2.18; Ga 1.45 -2.75 -0.98; O -2.10 -2.70 0.19; Ga 1.97 2.82 0.12", "its_own_atoms'_wavenumbers_cm⁻¹": [1192, 452, 333, 251, 196, 175], "highest_filled_Kohn–Sham_level,_where_it's_over_the_valence_edge_and_lies_at_the_defect,_from_the_conduction_edge_eV": {"r²SCAN": -1.24, "HSE06": -2.47, "DD-PBE0": -3.7, "HISS": -3.58, "HSE06, relaxed": -2.34}, "formation_energy_eV": {"r²SCAN": -0.38, "HSE06": -0.21, "DD-PBE0": -0.76, "HISS": -0.81, "HSE06, relaxed": -0.25}, "of_which_the_images'_correction_in_r²SCAN_eV": 0.12, "to_add_for_a_free_energy_eV": {"against": "0.2 bar of O₂", "100 °C": 0.72}}, {"charge": "−2", "starting_structures": "40", "it_is": "a peroxide ion", "bonds": ["O–O at 1.473 Å"], "its_anions": [{"atom": "O", "its_metals_(and_how_many_O_each_has)": "Ga at 1.97 Å (5 O), Ga at 2.10 Å (4 O)", "Bader_charge_e": -0.74}, {"atom": "O", "its_metals_(and_how_many_O_each_has)": "Ga at 1.99 Å (5 O)", "Bader_charge_e": -0.7}], "from_the_chosen_site_Å": 2.6, "film's_change": {"furthest_move": "O by 0.62 Å", "move_over_0.5_Å": "2 O", "bonds_broken": "1 In–O and 1 Ga–O", "bonds_made": "1 Ga–O"}, "atoms_within_3.5_Å_xyz": "O -0.62 -0.28 0.29; O 0.62 0.28 -0.29; Ga 0.05 1.22 -1.95; Ga -1.65 -1.42 -0.94; Ga -2.11 1.17 0.58; O -1.32 2.07 -0.87; O -0.98 -0.29 -2.44; Ga 2.76 -0.37 0.79; O 2.01 -2.02 0.56; Ga 0.42 1.33 2.61; O -3.06 -0.40 0.08; O -1.47 1.32 2.37; O 2.06 0.47 2.26; O -0.28 -2.71 -1.47; O 2.90 1.12 -0.37; Ga 1.92 2.55 0.21; O 0.82 2.85 1.60; Ga 1.44 -3.00 -0.87", "its_own_atoms'_wavenumbers_cm⁻¹": [882, 494, 473, 360, 323, 251], "highest_filled_Kohn–Sham_level,_where_it's_over_the_valence_edge_and_lies_at_the_defect,_from_the_conduction_edge_eV": {"r²SCAN": -0.96, "HSE06": -2.1, "DD-PBE0": -3.3, "HISS": -3.13, "HSE06, relaxed": -1.97}, "formation_energy_eV": {"r²SCAN": -0.91, "HSE06": -0.92, "DD-PBE0": -1.94, "HISS": -1.88, "HSE06, relaxed": -0.98}, "of_which_the_images'_correction_in_r²SCAN_eV": 0.49, "to_add_for_a_free_energy_eV": {"against": "0.2 bar of O₂", "100 °C": 0.78}}], "between_the_charges'_forms_in_r²SCAN_Å": {"0 and −1": 0.5, "0 and −2": 0.7, "−1 and −2": 0.3}, "levels_from_the_conduction_edge_eV": {"(0/−2)": {"r²SCAN": -0.81, "HSE06": -1.07, "DD-PBE0": -1.57, "HISS": -1.51, "HSE06, relaxed": -1.08}, "(0/−1)": {"r²SCAN": -1.09, "HSE06": -1.44, "DD-PBE0": -1.96, "HISS": -1.96, "HSE06, relaxed": -1.44}, "(−1/−2)": {"r²SCAN": -0.52, "HSE06": -0.7, "DD-PBE0": -1.18, "HISS": -1.07, "HSE06, relaxed": -0.73}}, "correlation_energy_U,_the_second_electron's_level_less_the_first's_eV": {"r²SCAN": 0.57, "HSE06": 0.74, "DD-PBE0": 0.78, "HISS": 0.88, "HSE06, relaxed": 0.71}, "stablest_of_these_charges_at_the_conduction_edge,_before_any_hop": {"r²SCAN": "−2", "HSE06": "−2", "DD-PBE0": "−2", "HISS": "−2", "HSE06, relaxed": "−2"}, "those_methods_agree_on_it": true, "note_on_the_runs": "A run of rough relaxations has up to four, with the time of all and the steps of the longest.", "run_times": ["rough r²SCAN relaxations of a search, in our DFT code, 10 runs (182 atoms): 245 to 2,817 s each on 8 vCPUs (AMD EPYC, Intel Xeon).", "rough r²SCAN relaxations of a search, in our DFT code, 27 runs (180 to 182 atoms): 74 to 4,128 s each on 4 vCPUs (AMD EPYC, Intel Xeon).", "relaxations with a learned potential, and not DFT, 2 runs (182 atoms): 4 to 11 s each on one shared H100.", "r²SCAN relaxation and single point, in our DFT code (182 atoms): 638 s on 16 vCPUs (AMD EPYC).", "single points in HSE06, DD-PBE0, HISS, with the search for lower states, in our DFT code, 3 runs (182 atoms): 47 to 301 s each on one H100.", "HSE06 relaxation and single point, in our DFT code, 3 runs (182 atoms): 40 to 95 s each on one H100.", "r²SCAN force constants by finite differences, in our DFT code, 4 runs (180 to 182 atoms): 423 to 2,003 s each on 8 vCPUs (Intel Xeon).", "r²SCAN relaxation and single point, in our DFT code, 5 runs (180 to 182 atoms): 216 to 1,074 s each on 8 vCPUs (AMD EPYC, Intel Xeon).", "the molecule O₂ in each method, in our DFT code (2 atoms): 52 s on one H200.", "rough r²SCAN relaxations of a search, in our DFT code (180 atoms): 7 s on one H200.", "r²SCAN relaxation and single point, in our DFT code (180 atoms): 11 s on one H200.", "single points in HSE06, DD-PBE0, HISS, with the search for lower states, in our DFT code (180 atoms): 41 s on one H200.", "HSE06 relaxation and single point, in our DFT code (180 atoms): 24 s on one H200.", "single points in r²SCAN, HSE06, DD-PBE0, HISS, with the search for lower states, in our DFT code (180 atoms): 135 s on one H200.", "single points in HSE06, with the search for lower states, in our DFT code (180 atoms): 35 s on one H200."]}